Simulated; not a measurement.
{"film": "amorphous Ga–Zn oxide (Ga:Zn = 1:5)", "defect": "one added H", "method": "Plane-wave PAW DFT in VASP 6.6.1, with the potentials In_d, Ga_d_GW, Zn, O and H, at 450 eV, in a periodic amorphous cell of about 72 metal atoms, made self-consistent at the one k-point (¼, ¼, ¼). Each run begins with a rough one in PBEsol, which in a charged cell gives a BRMIX warning, as it starts from neutral atoms. Every run is a single point at a structure that r²SCAN relaxed in our DFT code, in a cell that a learned potential had quenched. A defect's structure is a minimum from a search about one site. It needn't be the lowest there, nor its charge the stable one. The cell has one defect for about 100 O, and a uniform background cancels any charge. Its O are matched to the perfect film's by the least movement, which also names any vacant site, and a distance from the defect is from the nearest of that site and its H. r²SCAN and LAK are meta-GGAs, and HSE06 is a screened hybrid. A hyperfine coupling, as ESR or ENDOR sees it, is between the cell's one unpaired electron and a nucleus, with the atoms at rest, scalar relativity and no spin–orbit coupling. It has an isotropic (Fermi contact) part and a dipolar one, and its principal values include both. The core's polarisation is included for O, and left out for the metals. The nuclear g-factors are 5.586 for ¹H, −0.758 for ¹⁷O, 1.231 for ¹¹⁵In, 1.344 for ⁶⁹Ga and 0.350 for ⁶⁷Zn, from PySCF's table. An atom's spin is that within its own sphere, so the atoms' spins add up to less than one, and H's small sphere holds only about 37% of a neutral H atom's. The spread is the share of the atoms over which the spin lies, by the participation ratio of their spins' sizes. The pattern's standard deviation is that in field of all the ESR lines together, resolved splittings included, from the couplings of all the cell's In, Ga and H, taken as those isotopes, over all directions, at a g of 2 and in a much greater field. It isn't one line's width, and where one nucleus gives most of it, ESR may see separate lines. In, Ga and Zn count as bonded to O within 2.65, 2.35 and 2.5 Å, and to H within 2.45, 2.2 and 2.25, and H to O within 1.3.", "film's_making": "The film is modelled by 7 cubic, periodic and stoichiometric cells of 150 atoms, with no surface and no hydrogen of their own. A learned potential cooled each from a melt, at 30 K/ps from 1,900 to 700 K, at no pressure. Most compositions were cooled more slowly, but those like this one then tend to crystallise. 1 more of this film's cells was dropped for beginning to crystallise. r²SCAN relaxed the cells to zero pressure, though a cube keeps a shear stress of about 1 GPa, and aged them: it put a vacancy (neutral, and +2) or a proton at each O, or a hydride beside each metal atom, relaxed, undid that and relaxed again, and kept any form that was over 0.04 eV lower with no O–O or metal–metal bond. A wider search can still find lower ones. A sputtered or ALD film isn't made so, and its structure may differ.", "known_errors": "Such a form is almost never the stable one, and many sites have none. In eight small radicals in r²SCAN, each element's largest principal values were on average within 3% of those of PySCF with all electrons. In another, whose spin lies in a p orbital of O, r²SCAN's isotropic part there was 50% too large, and HSE06's 4%. At a Zn with spin in its d shell, the core's term that is left out can exceed the isotropic coupling. In six defects' cells in r²SCAN, four k-points moved the largest isotropic coupling by at most 3%, though in three the gap closed, so a larger cell, which wasn't tried, might not hold the electron so. LAK's and HSE06's values are at r²SCAN's structure, and would differ at their own. No second code has repeated a film.", "lab_check": "Against the largest principal values at ten nuclei, of interstitial Zn in ZnSe, H in CaF₂, muonium in MgO and the radicals ZnH, GaO and InO, HSE06's median miss was 5%, with eight within 30%, which passes our bars of 15% and three quarters. r²SCAN's was 5%, and LAK's 6%. But the only Ga and In among them, in GaO and InO, were 46 and 68% too small in HSE06, 30 and 44% in r²SCAN, and 10 and 12% in LAK. We found no measured coupling of a vacancy, or in a film.", "series": "Hyperfine couplings: added H atoms in amorphous Ga–Zn oxide (Ga:Zn = 1:5)", "cell": {"name": "cell 5, site 81", "atoms_with_no_defect": "Ga12 Zn60 O78", "side_Å": 12.34, "film's_density_g/cm³": 5.27}, "charge": "0", "hydrogen_is": "H on metal", "about_this_form": ["This form is a minimum in r²SCAN, but not in HSE06. Relaxing it in HSE06 in our DFT code led to another structure, with a move of 1.2 Å and a formation energy about 2.2 eV lower, whose highest electron lies in the conduction band. All values here, HSE06's included, are at r²SCAN's structure."], "electrons": "one fewer than O²⁻, OH⁻, H⁻ and H₂ need, as with a neutral H atom or a hole on O", "energy_over_the_mean_of_the_two_neighbouring_charges'_forms_(at_−1,_the_one_that_was_searched_as_H⁻_on_metal)_in_HSE06_in_dft,_which_is_positive_if_this_form_is_never_the_stable_one_eV": 2.09, "spin's_spread": {"r²SCAN": 0.057, "LAK": 0.056, "HSE06": 0.047}, "atom_with_the_most_spin_in_its_sphere": {"r²SCAN": "H 150", "LAK": "H 150", "HSE06": "H 150"}, "nuclei,_which_are_any_H_and_the_atoms_with_the_most_spin_or_contact_density": [{"nucleus": "¹H of atom 150", "neighbours_(and_how_many_O_each_metal_has)": "Zn at 1.73 Å (4 O), Zn at 1.79 Å (4 O); nearest O at 2.27 and 2.48 Å", "spin_in_s,_p_and_d": {"r²SCAN": "0.158 0.000 0.000", "LAK": "0.156 0.000 0.000", "HSE06": "0.195 0.000 0.000"}, "isotropic_coupling_MHz": {"HSE06": 743}, "principal_values_MHz": {"HSE06": [740, 743, 745]}}, {"nucleus": "¹⁷O of atom 91", "neighbours_(and_how_many_O_each_metal_has)": "Zn at 1.90 Å (4 O), Zn at 1.94 Å (5 O), Zn at 1.97 Å (4 O)", "from_the_defect_Å": 2.48, "in_the_perfect_film": "Zn at 1.87 Å (4 O), Zn at 1.92 Å (4 O), Zn at 1.93 Å (5 O)", "moved_from_there_Å": 0.1, "spin_in_s,_p_and_d": {"r²SCAN": "0.004 0.143 0.000", "LAK": "0.004 0.150 0.000", "HSE06": "0.004 0.156 0.000"}, "isotropic_coupling_MHz": {"HSE06": -22.0}, "principal_values_MHz": {"HSE06": [7.4, 8.1, -81.4]}}, {"nucleus": "¹⁷O of atom 100", "neighbours_(and_how_many_O_each_metal_has)": "Zn at 1.98 Å (4 O), Zn at 1.99 Å (4 O), Zn at 2.13 Å (4 O), Zn at 2.15 Å (4 O); H at 2.27 Å", "from_the_defect_Å": 2.27, "in_the_perfect_film": "Zn at 1.98 Å (4 O), Zn at 1.99 Å (4 O), Zn at 2.02 Å (4 O), Zn at 2.27 Å (4 O)", "moved_from_there_Å": 0.14, "spin_in_s,_p_and_d": {"r²SCAN": "0.005 0.116 0.000", "LAK": "0.005 0.121 0.000", "HSE06": "0.006 0.119 0.000"}, "isotropic_coupling_MHz": {"HSE06": -38.0}, "principal_values_MHz": {"HSE06": [-15.3, -15.4, -83.4]}}, {"nucleus": "⁶⁷Zn of atom 35", "neighbours": "O at 1.96, 1.97, 1.99 and 2.07 Å; H at 1.73 Å; nearest metal Zn at 2.93 Å", "from_the_defect_Å": 1.73, "in_the_perfect_film": "O at 1.92, 1.94, 1.98 and 2.06 Å; nearest metal Zn at 2.88 Å", "moved_from_there_Å": 0.13, "spin_in_s,_p_and_d": {"r²SCAN": "-0.013 -0.002 0.094", "LAK": "-0.014 -0.005 0.101", "HSE06": "-0.015 -0.001 0.084"}, "isotropic_coupling_MHz": {"HSE06": -68.2}, "principal_values_MHz": {"HSE06": [-55.1, -62.0, -87.6]}}, {"nucleus": "⁶⁷Zn of atom 27", "neighbours": "O at 1.99, 2.06, 2.13 and 2.19 Å; H at 1.79 Å; nearest metal Zn at 2.86 Å", "from_the_defect_Å": 1.79, "in_the_perfect_film": "O at 1.99, 2.02, 2.03 and 2.14 Å; nearest metal Zn at 2.88 Å", "moved_from_there_Å": 0.13, "spin_in_s,_p_and_d": {"r²SCAN": "-0.001 0.004 0.035", "LAK": "-0.001 0.004 0.035", "HSE06": "-0.002 0.006 0.032"}, "isotropic_coupling_MHz": {"HSE06": -10.5}, "principal_values_MHz": {"HSE06": [0.6, -14.0, -18.0]}}, {"nucleus": "⁶⁷Zn of atom 36", "neighbours": "O at 1.88, 1.96, 2.09 and 2.15 Å; nearest metal Zn at 2.66 Å", "from_the_defect_Å": 4.24, "in_the_perfect_film": "O at 1.88, 1.96, 2.06 and 2.27 Å; nearest metal Zn at 2.64 Å", "moved_from_there_Å": 0.03, "spin_in_s,_p_and_d": {"r²SCAN": "-0.002 0.003 0.009", "LAK": "-0.002 0.003 0.009", "HSE06": "-0.001 0.003 0.005"}, "isotropic_coupling_MHz": {"HSE06": -5.9}, "principal_values_MHz": {"HSE06": [-3.7, -6.7, -7.4]}}, {"nucleus": "⁶⁷Zn of atom 37", "neighbours": "O at 1.90, 1.98, 1.99 and 2.09 Å; nearest metal Zn at 2.66 Å", "from_the_defect_Å": 2.4, "in_the_perfect_film": "O at 1.87, 1.98, 1.98 and 2.11 Å; nearest metal Zn at 2.64 Å", "moved_from_there_Å": 0.04, "spin_in_s,_p_and_d": {"r²SCAN": "-0.003 -0.004 0.000", "LAK": "-0.004 -0.005 0.000", "HSE06": "-0.004 -0.005 0.000"}, "isotropic_coupling_MHz": {"HSE06": -15.3}, "principal_values_MHz": {"HSE06": [-14.8, -15.4, -15.6]}}], "ESR_pattern's_standard_deviation_mT": {"whole": {"r²SCAN": 11.0, "LAK": 10.7, "HSE06": 13.3}, "without_the_nucleus_that_adds_most": {"r²SCAN": 0.2, "LAK": 0.2, "HSE06": 0.1}}, "run_times": ["r²SCAN single point with spin, and hyperfine couplings, in VASP (151 atoms): 706 s on 16 vCPUs (Intel Xeon).", "LAK single point with spin, and hyperfine couplings, in VASP (151 atoms): 1,599 s on 16 vCPUs (AMD EPYC).", "HSE06 single point with spin, and hyperfine couplings, in VASP (151 atoms): 2,777 s on 32 vCPUs (Intel Xeon)."]}